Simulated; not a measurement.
{"formula": "Cu2MgGeSe4", "space_group": "I-42m", "property": "lattice thermal conductivity", "of": {"temperature_K": 300}, "method": {"name": "the phonons' Boltzmann equation with three-phonon, four-phonon and isotope scattering, and wave-like tunnelling between branches, on forces from r²SCAN", "program": "The DFT code, phono3py 4.13 and FourPhonon 1.3, with our own scripts for the force constants", "known_error": "In our test of r²SCAN near 300 K on 44 crystals that are bonded in three dimensions, it lay typically 13% above single crystals' measured values and 50% above polycrystals', and one in ten was off by a factor of 2."}, "notes": ["The crystal is taken as perfectly ordered, and any mixing of its elements on one kind of site, as in a solid solution, would usually lower the conductivity, and greatly if their masses differ widely.", "The conductivity is a mean over directions, for the perfect lattice as it is at 0 K, whether or not that survives to this temperature.", "The force constants were fitted to the forces in 140 randomly displaced supercells, with Born charges found by perturbation theory with r²SCAN.", "The strongest bonds set the cubic forces' share, which says little of a loosely held atom.", "The carriers' medians are weighted by the heat that each mode carries, and that of the free path needn't be the product of the other two. These medians follow whichever modes still carry the heat, so more scattering can raise them.", "Branches are counted from the lowest at each wavevector.", "The phonons' mesh has 1,210 wavevectors, and a listed mode's share of the heat is that of all its equivalent wavevectors together. The modes nearest Γ also stand for the longer waves that the mesh misses, so their shares, and those of the lowest frequencies, depend on the mesh. The four-phonon rates are sampled at random, so the lifetime and share of a mode that is scattered mostly that way can be far off.", "Tunnelling between branches is in the conductivity, and is left out of the shares of the heat and of the medians.", "The grains' walls are taken to scatter every phonon. The values by axis within one grain have the bulk crystal's tunnelling.", "Wavevectors q are in the reciprocal axes of the conventional cell.", "The remaining notes are on the crystal's structure and ground state.", "r²SCAN puts Cu's and Ag's filled d levels too high, so such a compound's gap is typically 0.6 to 1.1 eV too narrow, and can close."], "structure": {"cell": {"a": 5.72, "c": 11.06}, "sites": [["Cu", "4d", 0, 0.5, 0.25], ["Mg", "2a", 0, 0, 0], ["Ge", "2b", 0, 0, 0.5], ["Se", "8i", 0.2357, 0.2357, 0.3678]], "relaxed_in": "r²SCAN", "starting_structure": "a calculated one, made by putting other elements into a structure from the Materials Project or the Crystallography Open Database and relaxing it with the learned potential PET-OMat"}, "values": {"conductivity_W_per_m_K": 4.8, "conductivity_by_axis_W_per_m_K": {"a": 5.1, "b": 5.1, "c": 4.4}, "isotopically_pure_conductivity_W_per_m_K": 4.9, "conductivity_in_100_nm_grains_W_per_m_K": 2.3, "conductivity_by_axis_within_one_100_nm_grain_W_per_m_K": {"a": 2.5, "b": 2.5, "c": 1.9}, "frequency_below_which_heat_is_carried_in_100_nm_grains_cm-1": {"50%": 44, "90%": 101}, "percent_of_heat_by_the_lowest_three_branches_in_100_nm_grains": 70, "lattice_thermal_diffusivity_mm2_per_s": 2.8, "isochoric_heat_capacity_MJ_per_m3_K": 1.73, "heat_carriers": {"median_free_path_nm": 120, "median_speed_km_per_s": 2.2, "median_lifetime_ps": 52, "percent_of_heat_capacity_that_carries_half_the_heat": 0.4}, "frequency_below_which_heat_is_carried_cm-1": {"50%": 29, "90%": 76}, "percent_of_heat_by_frequency_cm-1": {"0 to 20": 23, "20 to 30": 27, "30 to 40": 18, "40 to 50": 11, "50 to 60": 6, "60 to 70": 2, "70 to 80": 4, "80 to 90": 2, "90 to 100": 2, "over 100": 5}, "percent_of_heat_by_branch": {"1": 32, "2": 31, "3": 22, "4": 1, "5": 2, "6": 3, "7 to 24": 9}, "modes_that_carry_the_most_heat": [{"branch": 3, "at": "q = (1/11, 0, 0)", "equivalent_wavevectors": 4, "frequency_cm-1": 22, "speed_km_per_s": 4.0, "lifetime_ps": 140, "percent_of_heat": 6.1}, {"branch": 2, "at": "q = (1/11, 0, 0)", "equivalent_wavevectors": 4, "frequency_cm-1": 14, "speed_km_per_s": 2.6, "lifetime_ps": 270, "percent_of_heat": 4.9}, {"branch": 1, "at": "q = (1/11, 0, 0)", "equivalent_wavevectors": 4, "frequency_cm-1": 13, "speed_km_per_s": 2.5, "lifetime_ps": 250, "percent_of_heat": 4.3}, {"branch": 3, "at": "q = (1/11, 0, 1/5)", "equivalent_wavevectors": 8, "frequency_cm-1": 35, "speed_km_per_s": 4.2, "lifetime_ps": 40, "percent_of_heat": 3.6}, {"branch": 1, "at": "q = (1/11, 0, 1/5)", "equivalent_wavevectors": 8, "frequency_cm-1": 14, "speed_km_per_s": 1.7, "lifetime_ps": 200, "percent_of_heat": 3.2}, {"branch": 2, "at": "q = (1/11, 0, 1/5)", "equivalent_wavevectors": 8, "frequency_cm-1": 21, "speed_km_per_s": 2.5, "lifetime_ps": 94, "percent_of_heat": 3.1}, {"branch": 3, "at": "q = (0, 0, 1/5)", "equivalent_wavevectors": 2, "frequency_cm-1": 24, "speed_km_per_s": 4.0, "lifetime_ps": 110, "percent_of_heat": 2.9}, {"branch": 3, "at": "q = (1/11, 1/11, 0)", "equivalent_wavevectors": 4, "frequency_cm-1": 34, "speed_km_per_s": 4.3, "lifetime_ps": 52, "percent_of_heat": 2.3}], "heat_capacity_weighted_anharmonic_linewidth_percent_of_frequency": 2.3, "cubic_forces_at_classical_thermal_displacements_percent_of_harmonic": 22, "four_phonon_percent_of_heat_carrying_phonons_scattering": 16, "tunnelling_percent_of_conductivity": 2}, "ground_state": {"method": "r²SCAN", "program": "dft", "energy_above_hull_meV_per_atom": 18, "magnetic_order": "none"}, "notes_on_the_results": {"notes": ["The conductivity would be 20% higher without four-phonon scattering, and 1% lower in the relaxation-time approximation.", "Our own correction for the longest sound waves, which phono3py's mesh samples poorly, gives 17% of the conductivity.", "Tunnelling isn't calculated again for the mean values without four-phonon scattering, with one isotope of each element and in grains, but is held at 0.12 W/(m K).", "By the fitted force constants, the lowest optical mode at Γ is 61 cm⁻¹, moving the atoms mostly perpendicular to c, with 52% of its kinetic energy on Se and 31% on Cu; and the lowest mode of the waves that double the cell, at q = (1/2, 1/2, 0), is 44 cm⁻¹, moving the atoms mostly perpendicular to c, with 54% of its kinetic energy on Cu and 46% on Se.", "A separate calculation of its harmonic spectrum, by frozen waves, found no imaginary mode at its own wavevectors."]}, "run_times": {"this_property": ["Drawing of randomly displaced supercells: 1 s on 4 vCPUs (Intel Xeon).", "r²SCAN single point, 144 runs: from 15 s (24 atoms, 32 k-points) to 72 s (40 atoms, 60 k-points) on 16 vCPUs, summing to 67 min.", "r²SCAN DFPT permittivity and Born charges with their ground state (8 atoms, 200 k-points, further k-points of its own for the field's response): 2.1 min on 4 vCPUs (Intel Xeon 6975P-C).", "phono3py and FourPhonon, phonon Boltzmann transport with three-phonon scattering and randomly sampled four-phonon processes, after a fit of force constants to given forces (8 atoms, 1,210 three-phonon q-points): 2.5 min on 16 vCPUs (Intel Xeon).", "Together these used 19 vCPU-hours."]}}